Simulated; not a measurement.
{"formula": "RbCuZnS2", "space_group": "Cmme", "property": "refractive index and optical absorption", "method": {"name": "r²SCAN by independent particles, moved to HSE06's gap, without excitons, local fields, phonons or spin–orbit coupling", "program": "dft", "known_error": "In our tests on 54 crystals with direct gaps over 1.2 eV, it missed the refractive index measured below the gap by 3% on average, while Abbe numbers were about a quarter too high, and absorption near the edge was often only half the measured."}, "notes": ["The onsets share the error of HSE06's gap. In our tests on 80 compounds of Cu or Ag, HSE06 missed the measured gap by 0.35 eV on average, and was usually too narrow.", "Coordinates of k are in the reciprocal axes of the conventional cell.", "The remaining notes are on the crystal's structure and ground state.", "r²SCAN puts Cu's and Ag's filled d levels too high, so such a compound's gap is typically 0.6 to 1.1 eV too narrow, and can close."], "values": {"refractive_index_at_long_wavelengths": 2.13, "electronic_permittivity": 4.54, "refractive_index_at_589_nm": 2.22, "refractive_index_at_589_nm_by_polarisation": {"along a": 2.27, "along b": 2.13, "along c": 2.25}, "birefringence_at_long_wavelengths": 0.105, "birefringence_at_589_nm": 0.14, "abbe_number": 18, "onset_of_direct_absorption_at_1_per_μm_eV": 3.64, "onset_above_band_gap_eV": 0.27, "onset_of_direct_absorption_at_10_per_μm_eV": 4.11, "direct_absorption_at_589_nm_per_μm": 0, "efficiency_of_an_ideal_solar_cell_0.5_μm_thick_by_direct_absorption_percent": 0.9}, "structure": {"cell": {"a": 5.945, "b": 13.419, "c": 5.822}, "sites": [["Rb", "4g", 0, 0.25, 0.2393], ["Cu", "4c", 0, 0, 0], ["Zn", "4b", 0.25, 0, 0.5], ["S", "8m", 0, 0.1019, 0.716]], "relaxed_in": "r²SCAN", "starting_structure": "a calculated one from the Alexandria database"}, "ground_state": {"method": "r²SCAN", "program": "dft", "energy_above_hull_meV_per_atom": 19, "magnetic_order": "none"}, "notes_on_the_results": {"notes": ["Every transition is moved up by 0.94 eV, which makes the least direct gap 3.42 eV, as in HSE06. The band gap in HSE06 is 3.36 eV, and without phonons nothing is absorbed between the two.", "The transition across r²SCAN's least direct gap, at the zone-boundary point k = (0, 1, 0), is weak: its Kane energy 2|p|²/m is 0.56 eV, as a mean over polarisations (0.00 along a, 0.00 along b and 1.7 along c). The first transition at that point whose mean Kane energy is 1 eV or more lies 0.33 eV higher.", "Some polarisation reaches 1 per μm at 3.48 eV, and at 3.83 eV all of them do, a spread of 0.36 eV. By axis, it is first reached at 3.68 eV along a, 3.83 eV along b and 3.48 eV along c.", "Up to 10 eV, the mean ε₂, smoothed by 0.1 eV, has peaks of 6.5 at 5.6 eV and 7.1 at 7.3 eV."]}, "run_times": {"this_property": ["HSE06 single point with band energies (10 atoms, 36 k-points, bands at 4 k-points): 7 s on 16 vCPUs (AMD EPYC).", "r²SCAN single point with independent-particle optics (10 atoms, 96 k-points, 48-point k-mesh for the optics, 96 bands, k·p interpolation between the k-points): 26 s on 4 vCPUs (AMD EPYC).", "r²SCAN single point with independent-particle optics (10 atoms, 96 k-points, 1 k-point for the optics, 18 empty bands): 14 s on 4 vCPUs (AMD EPYC).", "Together these used 4.5 vCPU-minutes."]}}